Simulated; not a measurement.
{"formula": "KN5", "space_group": "Pnma", "property": "effective masses", "method": {"name": "r²SCAN without spin–orbit coupling or phonons, as the bare bands' conductivity masses, averaged over each edge's carriers at 300 K", "program": "The DFT code and BoltzTraP2 26.3.1"}, "notes": ["A carrier's mass is the harmonic mean over directions.", "The distance to the next band is the least at one k-point, among the states within 0.1 eV of the edge.", "Coordinates of k are in the reciprocal axes of the conventional cell.", "The remaining notes are on the crystal's structure and ground state.", "One of its competing phases is an azide, and r²SCAN makes azides too stable beside N₂. So an azide can seem stable though the real one would release energy by giving off N₂.", "The gap in r²SCAN is typically 20 to 30% too narrow, by our tests."], "caution": "Some of these results are doubtful; see the notes after them.", "values": {"electron_mass_mₑ": 11, "electron_masses_by_direction_mₑ": {"along a": 8.5, "along b": 13, "along c": 16}, "electron_density_of_states_mass_mₑ": 16, "effective_density_of_conduction_states_at_300_K_per_cm3": 1.5e+21, "conduction_bottom_at": "zone-boundary point k = (0, 0.5, 0.5)", "distance_to_the_next_conduction_band_eV": 0.0, "hole_mass_mₑ": 6.1, "hole_masses_by_direction_mₑ": {"along c": 4.9, "along b": 5.5, "along a": 9.4}, "hole_density_of_states_mass_mₑ": 7.9, "effective_density_of_valence_states_at_300_K_per_cm3": 5.6e+20, "valence_top_at": "Γ", "distance_to_the_next_valence_band_eV": 0.0}, "structure": {"cell": {"a": 7.902, "b": 6.351, "c": 7.333}, "sites": [["K", "4c", 0.0684, 0.25, 0.1545], ["N", "4c", 0.2254, 0.25, 0.5251], ["N", "8d", 0.0935, 0.1462, 0.7622], ["N", "8d", 0.1752, 0.0818, 0.6162]], "relaxed_in": "r²SCAN", "starting_structure": "a measured one from the Crystallography Open Database"}, "ground_state": {"method": "r²SCAN", "program": "dft", "energy_above_hull_meV_per_atom": 125, "magnetic_order": "none"}, "notes_on_the_results": {"notes": ["Two bands meet at the conduction bottom."], "on_the_method": {"known_error": "We have no test on bands as narrow as its electrons' and holes', whose masses depend strongly on the functional, and whose real carriers often hop as small polarons."}}, "run_times": {"this_property": ["r²SCAN single point with band energies, 5 runs (24 atoms, 36 k-points): from 10 s (bands at 39 k-points) to 28 s (bands at 320 k-points) on 16 vCPUs (AMD EPYC), summing to 1.7 min.", "r²SCAN single point with band energies (24 atoms, 36 k-points, bands at 1 k-point): 12 s on 4 vCPUs (AMD EPYC).", "BoltzTraP2, band interpolation and Boltzmann transport (24 atoms, 16 bands, 479 irreducible k-points): 7 s on 4 vCPUs (AMD EPYC).", "Together these used 29 vCPU-minutes."]}}